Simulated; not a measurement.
{"formula": "GeSe2", "space_group": "Fdd2", "property": "point defect", "of": {"defect": "V on Ge's site", "site": ["Ge", "16b", 0.1235, 0.1383, -0.0163]}, "method": {"name": "r²SCAN+rVV10 supercell at one k-point, searched from several starting structures in PBEsol, corrected for its size, and set against HSE06's band edges", "program": "VASP 6.6.1, with our DFT code for the band edges and the permittivity, and pydefect 0.10.1 for the correction", "known_error": "Twenty-nine levels of Ti to Cu, nearly all in tetrahedral semiconductors, were 0.2 eV from measured ones on average, but both in gaps of over 3.5 eV were 0.8 too high; formation energies were 0.5 eV off for Schottky and Frenkel pairs, nearly all in halides, and a like calculation of neutral oxygen vacancies was 0.8 eV off."}, "notes": ["Charges from +1 to −1 were calculated, in a supercell of 54 atoms whose images lie 12.4 Å apart. There, at one mean-value k-point, away from Γ, VASP relaxed 15 defect structures with PBEsol, and then, with r²SCAN+rVV10, the best at each charge that the defect held. A relaxation stops, often at its first step in the second functional, once it is predicted to gain under 4 meV more in the first or 8 meV in the second, and that gain is counted. One that runs out of steps may have up to 50 meV left. The size correction (after Kumagai and Oba) uses a static permittivity of 6.5 to 9.6 by axis. Of two sites it is on the one that is lowest at a charge of +1, by 0.04 eV in PBEsol. Its other charges were started only there, and on another site its levels may differ.", "Where V has a partly filled d or f shell, its levels are less sure, since r²SCAN misplaces such a shell.", "The remaining notes are on the crystal's structure and ground state.", "The gap in r²SCAN+rVV10 is typically 20 to 30% too narrow, by our tests."], "caution": "Some of these results are doubtful; see the notes after them.", "structure": {"cell": {"a": 12.382, "b": 23.671, "c": 7.163}, "sites": [["Ge", "8a", 0, 0, 0], ["Ge", "16b", 0.1235, 0.1383, -0.0163], ["Se", "16b", 0.0484, 0.0746, 0.2051], ["Se", "16b", 0.0579, 0.1288, 0.6748], ["Se", "16b", 0.0866, 0.2306, 0.0891]], "relaxed_in": "r²SCAN+rVV10", "starting_structure": "a calculated one from the Materials Project"}, "values": {"host_band_gap_eV": 2.48, "stable_charges": [1, 0, -1], "transition_levels": [{"charges": "+1/0", "above_valence_band_eV": 0.56, "below_conduction_band_eV": 1.92}, {"charges": "0/-1", "above_valence_band_eV": 1.6, "below_conduction_band_eV": 0.88}], "formation_energy_with_fermi_level_at_valence_band_top_eV": {"+1": 0.43, "0": 0.99, "-1": 2.59}, "formation_energy_with_fermi_level_in_mid_gap_eV": 0.99, "growth_for_these_energies": {"favours_the_defect": "most", "chemical_potentials_from_elements_at_0_K_eV": {"V": -2.49, "Ge": -0.78}, "in_equilibrium_with": ["solid Ge₄Se₉ from the Materials Project", "solid V₅Se₈ from the Materials Project"]}, "unpaired_electrons": {"+1": 0, "0": 1, "-1": 2}, "capture_of_a_carrier": {"charge_before": -1, "captures": "hole", "zero_phonon_line_eV": 1.6, "relaxation_energy_eV": 0.3, "mean_phonon_energy_meV": 26, "huang_rhys_factor": 11.6, "classical_barrier_to_nonradiative_capture_eV": 1.41, "emission_peak_if_radiative_eV": 1.3, "emission_width_at_300_K_eV": 0.31}}, "ground_state": {"method": "r²SCAN+rVV10", "program": "our DFT code", "energy_above_hull_meV_per_atom": 11, "magnetic_order": "none"}, "notes_on_the_results": {"notes": ["Aligned by the mean electrostatic potential, HSE06's valence-band top lies 0.34 eV below r²SCAN+rVV10's, and its conduction-band bottom 0.31 eV above r²SCAN+rVV10's, whose gap is 1.83 eV with the supercell's settings. Unless it is said below, a deep level stays put while those edges move, so its depth changes by that edge's shift.", "At a charge of +1, it has 4 Se at 2.28 to 2.33 Å, where Ge had 4 Se at 2.36 Å. At a charge of 0, with one unpaired electron and 77% of the atoms' spin on one V, it has 4 Se at 2.33 to 2.37 Å, where Ge had 4 Se at 2.36 Å. At a charge of −1, with two unpaired electrons and 88% of the atoms' spin on one V, it has 4 Se at 2.38 to 2.44 Å, where Ge had 4 Se at 2.36 Å.", "At a charge of −1 the defect can capture a hole from the valence-band top, which frees 1.60 eV. The atoms then move, by 2.6 amu^½ Å in mass-weighted distance, and give 0.30 eV to phonons, so the emission peaks at 1.30 eV. Of that relaxation, 0.07 eV is the correction for the cell's size, mostly for the ions' polarisation beyond it. The motion and its forces are only those within the cell. By the forces that set off that motion, the phonons' mean energy is 26 meV, and so the Huang–Rhys factor is 12. That makes the band 0.21 eV wide at half its height in the cold, and 0.31 eV at 300 K. The two states' parabolas cross 1.4 eV up, which is the classical barrier to capture without light. Any error in HSE06's gap passes into these energies. Stiff modes rule the phonons' mean energy, so the Huang–Rhys factor is a lower bound. This isn't the light of a transition within V's own d or f shells, which wasn't calculated. In our tests in GaN, this method's emission peaks were 0.15 to 0.9 eV too low.", "Only the nearest neighbours are listed, so longer bonds may be left out. HSE06 often makes so wide a gap too narrow, by a few tenths of an eV or, in the widest, by over 2 eV, so levels may lie further from one edge or both than is given, and one just inside the true gap may be missed. The edges' error also passes into the formation energies of charged states, and of those with a shallow or localised carrier.", "The remaining notes are on the crystal's structure and ground state.", "The crystal lies 11 meV per atom above another structure of this formula, one from the Materials Project in space group I-42d."]}, "run_times": {"this_property": ["Our DFT code, r²SCAN single point, 2 runs (18 atoms): 23 s (21 k-points) and 60 s (81 k-points) on 4 vCPUs (Intel Xeon 6975P-C).", "Our DFT code, r²SCAN single point with band energies, 5 runs (18 atoms): from 23 s (21 k-points, bands at 10 k-points) to 1.7 min (63 k-points, bands at 4 k-points) on 4 vCPUs, summing to 4.9 min.", "Our DFT code, HSE06 single point with band energies (18 atoms, 21 k-points, bands at 3 k-points): 3.7 min on 16 vCPUs (AMD EPYC).", "Our DFT code, r²SCAN DFPT Γ-point phonons, permittivity and Born charges with their ground state (18 atoms, 32 k-points, further k-points of its own for the field's response): 9.2 min on 4 vCPUs (AMD EPYC).", "pydefect, finite-size charge corrections, 14 runs: 1 to 3 s each on 4 vCPUs (AMD EPYC), summing to 28 s.", "Its runs, timed or not, include those on the perfect crystal, and any on an element, but not those behind its hull of competing phases."]}}